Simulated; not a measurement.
{"formula": "KAc2PaSe6", "space_group": "R3", "property": "refractive index and optical absorption", "method": {"name": "r²SCAN+rVV10 by independent particles, moved to HSE06's gap, without excitons, local fields, phonons or spin–orbit coupling", "program": "dft", "known_error": "In our tests on 54 crystals with direct gaps over 1.2 eV, it missed the refractive index measured below the gap by 3% on average, while Abbe numbers were about a quarter too high, and absorption near the edge was often only half the measured."}, "notes": ["If p, d or f levels of Pa form a band edge, spin–orbit coupling mixes them, which can brighten a weak or forbidden transition, though not one that parity forbids. r²SCAN+rVV10 misplaces the f levels of Pa, so the transitions from or to them are unreliable.", "The onsets share the error of HSE06's gap. In our three tests on gaps that end in an empty f level, HSE06 without spin–orbit coupling lay 0 to 1.1 eV above the measured optical gap.", "Coordinates of k are in the reciprocal axes of the conventional cell.", "The remaining notes are on the crystal's structure and ground state.", "Few compounds of Pa have been made, so a missing competing phase is likelier than usual.", "The gap in r²SCAN+rVV10 is typically 20 to 30% too narrow, by our tests.", "With spin–orbit coupling a gap in r²SCAN+rVV10 is usually too narrow, so it needn't be nearer the real one than the gap without."], "caution": "Some of these results are doubtful; see the notes after them.", "structure": {"cell": {"a": 7.724, "c": 19.925}, "sites": [["K", "3a", 0, 0, 0], ["Ac", "3a", 0, 0, 0.21], ["Ac", "3a", 0, 0, 0.7264], ["Pa", "3a", 0, 0, 0.5209], ["Se", "9b", 0.0477, 0.343, 0.1136], ["Se", "9b", 0.0674, 0.6851, 0.277]], "relaxed_in": "r²SCAN+rVV10", "starting_structure": "a calculated one from the Alexandria database"}, "values": {"refractive_index_at_long_wavelengths": 2.31, "electronic_permittivity": 5.32, "refractive_index_at_589_nm": 2.46, "refractive_index_at_589_nm_by_polarisation": {"across c": 2.46, "along c": 2.45}, "birefringence_at_long_wavelengths": 0.02, "birefringence_at_589_nm": 0.018, "abbe_number": 9.9, "onset_of_direct_absorption_at_1_per_μm_eV": 3.12, "onset_above_band_gap_eV": 0.22, "onset_of_direct_absorption_at_10_per_μm_eV": 3.2, "direct_absorption_at_589_nm_per_μm": 0, "efficiency_of_an_ideal_solar_cell_0.5_μm_thick_by_direct_absorption_percent": 3.9}, "ground_state": {"method": "r²SCAN+rVV10", "program": "dft", "energy_above_hull_meV_per_atom": 96, "magnetic_order": "none"}, "notes_on_the_results": {"notes": ["Every transition is moved up by 1.00 eV, which makes the least direct gap 2.94 eV, as in HSE06. The band gap in HSE06 is 2.90 eV, and without phonons nothing is absorbed between the two.", "The transition across r²SCAN+rVV10's least direct gap, at the zone-boundary point k = (0, 0.5, 1), is forbidden or nearly so: its Kane energy 2|p|²/m is under 0.01 eV. The first transition at that point whose mean Kane energy is 1 eV or more lies 1.97 eV higher.", "The polarisations' onsets lie close together: their spread, from where one reaches 1 per μm to where all do, is 0.04 eV.", "Up to 10 eV, the mean ε₂, smoothed by 0.1 eV, has peaks of 4.5 at 3.6 eV, 7.8 at 5.9 eV and 6.6 at 7.0 eV.", "Sunlight (AM1.5G) offers 2.5 mA/cm² above the band gap of 2.90 eV, of which a film 500 nm thick on a mirror, with no reflection at its front, absorbs 1.6. With only the radiative loss of a perfect absorber with that gap, a film's efficiency would be 3.9%.", "Spin–orbit coupling, which is left out, narrows the least direct gap by 0.24 eV, and may move the onsets by as much. The Abbe number would be lower, with the edge so near to blue light."]}, "run_times": {"this_property": ["HSE06 single point with band energies (10 atoms, 3×3×3 k-mesh, bands at 3 k-points): 69 s on 32 vCPUs (AMD EPYC).", "r²SCAN+rVV10 single point with independent-particle optics, 2 runs (10 atoms, 4×4×4 k-mesh): 39 s (1 k-point for the optics, 57 empty bands) and 8.0 min (95 empty bands, k·p interpolation between the k-points) on 4 vCPUs (AMD EPYC).", "Together these used 71 vCPU-minutes."]}}